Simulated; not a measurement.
{"fragment": "SiH2I2", "formula": "SiH2I2", "covered_by": "iPr-amd*, 2 in the cell, or 1.3 a nm²", "abbreviations": {"iPr-amd": "N,N'-diisopropylacetamidinate, C8H17N2"}, "face": "CoSi₂(111)", "about": "Part of a network of reactions for the thermal atomic layer deposition of CoSi2 on itself. The slab was cut from the crystal at rev-vdW-DF2's lattice (a = 5.349 Å), and is 10.7 Å thick, with its lowest 50% of atoms held and Si outermost. In rev-vdW-DF2 it had the lowest surface energy of 18 endings of 9 low-index faces that aren't polar, each in its smallest cell, at chemical potentials midway between those of the film's equilibria with its two neighbouring solids. In rev-vdW-DF2's tests of this slab with Cl, CO and an adatom, a finer k-mesh than the energies' moved an energy of adsorption by up to 0.02 eV (1.6%), a wider cell (where the site was the same) by 0.01 eV (1.2%), and more held layers by 0.09 eV (7.5%), where the percentages are of those energies' mean size.", "method": "Plane-wave PAW DFT in our DFT code. rev-vdW-DF2 made the structures and vibrations, from starts that learned potentials proposed, and r²SCAN+rVV10, optB88-vdW and RPBE are single points on those structures. optB88-vdW is close kin to rev-vdW-DF2, so their agreement shows little. RPBE has no dispersion, so it binds large fragments too weakly, to the slab and to each other. A star marks what is adsorbed. Energies are electronic, with no zero-point energy unless they say so. PET-MAD ran with D3 dispersion. The slab is Co48Si96, with its lowest 72 atoms held, in a cell of 1.49 nm² by 30 Å, with a dipole correction. Its k-mesh is 2×2 shifted for structures and 3×3 shifted for energies, which are extrapolated from a Gaussian smearing of 0.2 eV. Each energy had a search for lower electronic states. rev-vdW-DF2's also tested for a magnet, and the other methods have spin only where it found one. In a bond or a structure the slab's atoms are marked (s) and the layer's (l), and z is from the slab's highest atom under the layer alone. Atoms count as bonded within 1.22 times the sum of their covalent radii plus 0.1 Å, and hollows of different stacking aren't told apart. Wavenumbers are with the slab held still, so by the reduced mass the stretch of a bond to one of its atoms is too low, by up to about half where that atom is much the lighter. The layer is held still too, so the stretch of a heavy atom's bond to one of its light atoms can be several times too low. The layer's copies are spectators, and whatever the equation names is added to them. Every structure has that same count, which stay whole on the slab but are arranged anew, and its energy is taken against the layer alone, as its own search arranged it, which needn't be the lowest way. What is added can squeeze the spectators into the rest of a small cell, which can cost more than on a wide face at this coverage. Only a metal atom that is added, bare or in a complex, may bond to spectators, and not if one of its ligands is their like. Any other bond to one counts as another species, and so as another step. Whether such a layer would form, or last at a process's temperature, isn't tested here.", "the_layer_alone_in_rev-vdW-DF2": {"copies_by_their_bonds": {"N to 1 Co; N to 1 Si": 2}}, "known_errors": ["Against 9 binding energies of H, O and small molecules on Ru, Rh and Ir, derived from measurements, the mean absolute error was 0.33 eV (29% of the mean size) in rev-vdW-DF2, 0.49 (43%) in r²SCAN+rVV10, 0.33 (29%) in optB88-vdW and 0.29 (25%) in RPBE. In rev-vdW-DF2, all of them were too strong. RPBE's error is mostly that of NH₃ and two alkanes, which it binds too weakly or not at all. In rev-vdW-DF2, 7 differences between them of over 0.2 eV (0.61 on average) were 25% off, and 100% had the right sign. So rev-vdW-DF2 missed our pass mark (0.2 eV and 25%, with differences under 50% off and 85% right in sign). Trends between faces are barely tested. No measured case had a halogen, a precursor or a large ligand, or was on Mo or a compound.", "That check is of clean faces. Among spectators only two values were checked, water's binding among O on Ru and CO's barrier to burning among O on Rh (with 0.44 of a layer, against the measured 0.5), and the mean absolute error was 0.18 eV (20% of the mean size) in rev-vdW-DF2, 0.33 (37%) in r²SCAN+rVV10, 0.18 (21%) in optB88-vdW and 0.27 (30%) in RPBE. These are too few for a pass.", "A lower arrangement may exist. A fragment that is no step's reactant has seldom had such a start.", "Of 161 random states and tops on covered faces, a search twice as long from another seed found one lower by over 0.1 eV for 29 (18%), by 1.12 eV at most, and only a higher one for 25. It found one for 1 of the 2 that had none.", "In 14 random cases with no spin in the narrower cells, VASP's r²SCAN+rVV10 gave the saddles' heights over their two ends within 0.008 eV of this program's on average (1.0% of their mean size), and 0.04 eV at worst."], "search": "The learned potential PET-MAD relaxed 56 starts, and then 32 changes to the lowest. The starts brought the free molecule down onto the layer or into a hole in it, or took its poses from the clean face, so a lower form may lie behind a barrier. Another learned potential relaxed the lowest again. DFT relaxed 4 of the proposed structures.", "reaction": "SiH2I2(g) → SiH2I2*", "its_energy_eV": {"covered": {"rev-vdW-DF2": -0.54, "r²SCAN+rVV10": -0.53, "optB88-vdW": -0.69, "RPBE": 0.38, "range": "1.07 eV, 200% of their mean size (0.16 eV without RPBE)", "signs": "differ, but only by RPBE's"}, "clean": {"rev-vdW-DF2": -0.53, "r²SCAN+rVV10": -0.53, "optB88-vdW": -0.63, "RPBE": 0.24}}, "rise_from_the_clean_face_eV": {"rev-vdW-DF2": 0.0, "r²SCAN+rVV10": 0.0, "optB88-vdW": -0.06, "RPBE": 0.15, "range": "0.21 eV, of values near zero (0.06 eV without RPBE)", "signs": "differ, but only by RPBE's"}, "in_rev-vdW-DF2": {"bonded": "no bond to the slab", "bonded_on_the_clean_face": "no bond to the slab", "bonds_to_the_slab_Å": "none, and the nearest contact is 3.33 Å", "own_bonds_Å": {"I1–Si2": 2.48, "Si2–H3": 1.49, "Si2–H4": 1.49, "Si2–I5": 2.47}, "bader_charge_e": -0.05, "bader_charges_e": {"I1": -0.38, "Si2": 2.11, "H3": -0.63, "H4": -0.63, "I5": -0.52}, "work_function_eV": {"the_layer_alone": 3.42, "with_it": 3.71}, "wavenumbers_cm-1": "11 15 26 32 42 59 80 285 357 446 623 737 893 2138 2164", "to_the_nearest_spectators_Å": ["I1–H(l) 3.01", "I5–H(l) 3.55"], "structure_Å": "I1 0.00 0.00 2.96; Si2 -0.09 -0.42 5.40; H3 -0.67 -1.77 5.65; H4 -0.92 0.63 6.06; I5 2.13 -0.38 6.49; H(l) -2.50 1.56 3.56; H(l) 4.18 1.31 4.14"}, "notes": ["Some of the clean face's values are from a cell of another width."], "run_times": ["a search for a fragment's layers with the learned potential PET-MAD (279 atoms): 5,493 s on 16 vCPUs (AMD EPYC).", "anneals by molecular dynamics, and relaxations with a learned potential, and not DFT (198 atoms): 154 s on one shared H100.", "relaxations with a learned potential, and not DFT, 2 runs (198 to 203 atoms): 2 to 4 s each on one shared H100.", "rev-vdW-DF2 relaxation of a slab in our DFT code, 8 runs (198 to 203 atoms): 214 to 726 s each on 16 vCPUs (AMD EPYC, Intel Xeon).", "rev-vdW-DF2 single point on a slab in our DFT code, with a search for lower electronic states, 3 runs (198 atoms): 85 to 1,160 s each on 16 vCPUs (AMD EPYC).", "a search for a fragment's poses with the learned potential PET-MAD (149 atoms): 952 s on 16 vCPUs (AMD EPYC).", "a search for a fragment's poses among spectators with the learned potential PET-MAD (203 atoms): 1,094 s on 16 vCPUs (AMD EPYC).", "r²SCAN+rVV10 single point on a slab in our DFT code, with a search for lower electronic states (198 atoms): 479 s on 16 vCPUs (Intel Xeon).", "optB88-vdW single point on a slab in our DFT code, with a search for lower electronic states (198 atoms): 148 s on 16 vCPUs (AMD EPYC).", "RPBE single point on a slab in our DFT code, with a search for lower electronic states (198 atoms): 284 s on 16 vCPUs (Intel Xeon).", "rev-vdW-DF2 single point on a slab in our DFT code, with a search for lower electronic states (203 atoms): 325 s on 32 vCPUs (AMD EPYC).", "rev-vdW-DF2 force constants of an adsorbate by finite differences in our DFT code (203 atoms): 2,437 s on 16 vCPUs (Intel Xeon).", "r²SCAN+rVV10 single point on a slab in our DFT code, with a search for lower electronic states (203 atoms): 328 s on 32 vCPUs (Intel Xeon).", "optB88-vdW single point on a slab in our DFT code, with a search for lower electronic states (203 atoms): 66 s on 32 vCPUs (AMD EPYC).", "RPBE single point on a slab in our DFT code, with a search for lower electronic states (203 atoms): 42 s on 32 vCPUs (AMD EPYC)."]}